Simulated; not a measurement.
{"formula": "Li2VOF4", "space_group": "Cc", "property": "band gap", "method": {"name": "HSE06, without phonons or spin–orbit coupling", "program": "dft", "known_error": "In our tests on seven magnetic oxides of Ti or V, HSE06's gap was 0.9 to 2.2 eV wider than the measured one."}, "notes": ["The least direct gap is taken within one spin.", "Excitations within a partly filled d shell can absorb light far below this gap.", "Coordinates of k are in the reciprocal axes of the conventional cell.", "The remaining notes are on the crystal's structure and ground state.", "r²SCAN+U can choose the wrong magnetic order, or give one to a crystal that really has none.", "A U can give moments to a compound with one d electron that really has none, as it does the metal SrVO₃, and VO₂, whose ions really pair."], "caution": "The crystal's structure or ground state is in some doubt; see the notes after the results.", "structure": {"cell": {"a": 3.693, "b": 9.663, "c": 9.901, "beta": 90.64}, "sites": [["Li", "4a", 0, 0.1388, 0], ["Li", "4a", 0.0031, 0.1886, 0.6751], ["V", "4a", 0.0595, 0.1349, 0.3679], ["O", "4a", 0.002, 0.3447, 0.8584], ["F", "4a", -0.0015, 0.2255, 0.188], ["F", "4a", 0.0099, 0.0508, 0.5383], ["F", "4a", 0.4906, 0.4534, 0.3056], ["F", "4a", 0.4987, 0.1965, 0.9759]], "relaxed_in": "r²SCAN+U (U = 1 eV on V)", "starting_structure": "a calculated one from the Materials Project"}, "values": {"band_gap_eV": 3.46, "gap_type": "indirect", "valence_top_at": "zone-boundary point k = (0.5, 0.5, 0)", "conduction_bottom_at": "Γ", "least_direct_gap_eV": 3.49, "least_direct_gap_at": "zone-boundary point k = (0, 1, 0)", "sizes_of_the_largest_moments_within_atomic_spheres_μB": {"V": 0.74}}, "ground_state": {"method": "r²SCAN+U", "program": "dft", "energy_above_hull_meV_per_atom": 19, "band_gap_eV": 1.71, "magnetic_order": "ferromagnetic", "kind_of_order_is_decided_in_this_method": false}, "notes_on_the_results": {"notes": ["Both edges belong to the majority spin.", "The remaining notes are on the crystal's structure and ground state.", "Another structure of this formula, one from the Materials Project in space group Cc too but with its atoms arranged differently, lies 12 meV per atom below the crystal.", "The magnetic order is undecided, since the lowest states are too close to rank with confidence."]}, "run_times": {"this_property": ["HSE06 single point with band energies (16 atoms, 48 k-points, bands at 3 k-points, spin-polarised): 69 s on 16 vCPUs (Intel Xeon)."]}}